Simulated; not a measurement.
{"formula": "BaLa2O4", "space_group": "Pnma", "property": "point defect", "of": {"defect": "N on O's site", "site": ["O", "4c", 0.2852, 0.25, 0.8219]}, "method": {"name": "r²SCAN supercell at one k-point, searched from several starting structures in PBEsol, relaxed in VASP, given its energies by single points in our DFT code, corrected for its size, and set against HSE06's band edges", "program": "VASP 6.6.1 for the supercells' structures, with our DFT code for their energies, our DFT code for the band edges and the permittivity, and pydefect 0.10.1 for the correction", "known_error": "Twenty-four acceptors' levels were 0.26 eV from measured ones on average, and mostly too deep; formation energies were 0.5 eV off for Schottky and Frenkel pairs, nearly all in halides, and a like calculation of neutral oxygen vacancies was 0.8 eV off. All those tests but the oxygen vacancies' had VASP's energies for the supercells, and not our DFT code's. The cells weren't relaxed again in our DFT code, which would usually change the energies only slightly. A capture's relaxation and emission peak are more sensitive to that."}, "notes": ["The remaining notes are on the crystal's structure and ground state.", "The gap in r²SCAN is typically 20 to 30% too narrow, by our tests."], "caution": "Some of these results are doubtful; see the notes after them.", "structure": {"cell": {"a": 10.715, "b": 3.703, "c": 12.652}, "sites": [["Ba", "4c", 0.2508, 0.25, 0.1456], ["La", "4c", 0.0733, 0.25, 0.8851], ["La", "4c", 0.0844, 0.25, 0.3886], ["O", "4c", 0.0684, 0.25, 0.5778], ["O", "4c", 0.2852, 0.25, 0.8219], ["O", "4c", 0.3726, 0.25, 0.5164], ["O", "4c", 0.4915, 0.25, 0.2837]], "relaxed_in": "r²SCAN", "starting_structure": "a calculated one from the Materials Project"}, "values": {"host_band_gap_eV": 4.55, "stable_charges": null, "transition_levels": [{"charges": "+3/+2", "above_valence_band_eV": null, "below_conduction_band_eV": null}, {"charges": "+2/+1", "above_valence_band_eV": null, "below_conduction_band_eV": null}, {"charges": "+1/0", "above_valence_band_eV": null, "below_conduction_band_eV": null}, {"charges": "0/-1", "above_valence_band_eV": 2.13, "below_conduction_band_eV": 2.42}], "formation_energy_with_fermi_level_at_valence_band_top_eV": {"+3": null, "+2": null, "+1": null, "0": 1.57, "-1": 3.7}, "formation_energy_with_fermi_level_in_mid_gap_eV": 1.43, "growth_for_these_energies": {"favours_the_defect": "most", "chemical_potentials_from_elements_at_0_K_eV": {"N": -1.03, "O": -4.81}, "in_equilibrium_with": ["N₂ gas at 1000 K and 1 bar", "solid BaO from the Materials Project", "solid LaN from our own calculations"]}, "unpaired_electrons": {"+3": null, "+2": null, "+1": 0, "0": 1, "-1": 0}, "capture_of_a_carrier": {"charge_before": 0, "captures": "electron", "zero_phonon_line_eV": 2.42, "relaxation_energy_eV": null, "mean_phonon_energy_meV": null, "huang_rhys_factor": null, "classical_barrier_to_nonradiative_capture_eV": null, "emission_peak_if_radiative_eV": null, "emission_width_at_300_K_eV": null}}, "ground_state": {"method": "r²SCAN", "program": "our DFT code", "energy_above_hull_meV_per_atom": 0, "magnetic_order": "none"}, "notes_on_the_results": {"notes": ["Charges from +3 to −1 were calculated, in a supercell of 84 atoms whose images lie 10.7 Å apart. There, at one mean-value k-point, away from Γ, VASP relaxed 17 defect structures with PBEsol, and then, with r²SCAN, the best at each charge that the defect held. A relaxation stops, often at its first step in the second functional, once it is predicted to gain under 4 meV more in the first or 8 meV in the second, and that gain is counted. One that runs out of steps may have up to 50 meV left. The size correction (after Kumagai and Oba) uses a static permittivity of 24 to 32 by axis. Of three sites it is on the one that is lowest at a charge of −1, by 0.08 and 0.24 eV in PBEsol. Its other charges were started only there, and on another site its levels may differ. Of the four sites that O has, only three were calculated.", "Aligned by the mean electrostatic potential, HSE06's valence-band top lies 0.72 eV below r²SCAN's, and its conduction-band bottom 0.25 eV above r²SCAN's, whose gap is 3.58 eV with the supercell's settings. Unless it is said below, a deep level stays put while those edges move, so its depth changes by that edge's shift.", "The formation energies and levels are from single points in our DFT code with r²SCAN, at the same k-point, on the structures that VASP relaxed: the perfect cell's and the defect's at charges of +3, +2, +1, 0 and −1. The elements' energies are our DFT code's too, as the chemical potentials are. The structures, the spins, the orbitals that decide which states count and the relaxation that follows a capture are VASP's. So are r²SCAN's own gap and band edges above.", "At a charge of −1, it has 3 La at 2.38 to 2.40 Å and 2 Ba at 2.91 Å, where O had 3 La at 2.41 to 2.47 Å and 2 Ba at 2.92 Å. At a charge of 0, with one unpaired electron and 74% of the atoms' spin on one N, it has 3 La at 2.36 to 2.58 Å and 2 Ba at 2.94 Å, where O had 3 La at 2.41 to 2.47 Å and 2 Ba at 2.92 Å. At a charge of +2, with one unpaired electron and 63% of the atoms' spin on one N, it has 1 O at 1.39 Å and 2 Ba at 2.89 Å, where O had 3 La at 2.41 to 2.47 Å and 2 Ba at 2.92 Å (of which 3 La are now 2.66 to 2.70 Å away), and one O atom has moved 2.8 Å towards the defect's site. At a charge of +3, with two unpaired electrons and 87% of the atoms' spin on one N and one O, it has 1 O at 1.28 Å and 2 Ba at 2.86 Å, where O had 3 La at 2.41 to 2.47 Å and 2 Ba at 2.92 Å (of which 3 La are now 2.74 to 2.87 Å away), and lies 0.3 Å off the site, and one O atom has moved 3.0 Å towards the defect's site.", "At a charge of +1 it or the atoms near it can rearrange, but the best such structure that was found misses being stable by 0.67 eV where it comes nearest: it has 1 O at 1.46 Å, 3 La at 2.29 to 2.64 Å and 2 Ba at 2.89 Å, where O had 3 La at 2.41 to 2.47 Å and 2 Ba at 2.92 Å, and one O atom has moved 2.7 Å towards the defect's site.", "At a charge of 0 the defect can capture an electron from the conduction-band bottom, which frees 2.42 eV. The energy that the atoms then give to phonons is too sensitive to the small forces that were left on the initial structure, so it isn't given, and nor is what follows from it. Any error in HSE06's gap passes into these energies.", "Much of the conduction-band bottom lies on La, whose 4f levels r²SCAN misplaces, so the defect's levels are less sure than usual.", "The closed shell at a charge of +1 came out unstable beside a stable open one, from whose structure it wasn't started. So a lower form or spin of it may have been missed, and its energy and levels aren't settled.", "These numbers aren't settled, and are only for information. With the Fermi level at the valence-band top, the formation energy came out at 0.84 eV at a charge of +1.", "N₂ and O₂ are taken as no richer than at 1000 K and 1 bar, and all else is at 0 K. With the Fermi level near enough to the valence-band top, or less than 0.85 eV below the conduction-band bottom, its energy is below zero, so it would form until it had pushed the Fermi level back.", "No charge more positive than +3 was calculated, though it may reach one, so a level may be missing, and the formation energy too high. Each charge's spin was chosen in PBEsol, at a k-point that splits degenerate levels, so a higher one may be the true one. Only the nearest neighbours are listed, so longer bonds may be left out. HSE06 often makes so wide a gap too narrow, by a few tenths of an eV or, in the widest, by over 2 eV, so levels may lie further from one edge or both than is given, and one just inside the true gap may be missed. The edges' error also passes into the formation energies of charged states, and of those with a shallow or localised carrier.", "With two or more holes, this defect may have a lower structure than the search found, since the atoms around it can then bond or move in more ways than were tried. So the values that this is likeliest to change aren't given, and the others are for the structures that were found.", "The remaining notes are on the crystal's structure and ground state.", "Learned potentials relaxed some other structures of this formula and put them higher, and DFT didn't calculate them, so one may still be lower."]}, "run_times": {"this_property": ["Our DFT code, r²SCAN single point, 7 runs: from 30 s (84 atoms, 1 k-point) to 2.8 min (84 atoms, 1 k-point, spin-polarised) on 4 vCPUs, summing to 9.2 min.", "Our DFT code, HSE06 single point with band energies (28 atoms, 12 k-points, bands at 2 k-points): 4.3 min on 16 vCPUs (AMD EPYC).", "Our DFT code, r²SCAN single point with band energies (28 atoms, 48 k-points, bands at 4 k-points): 13 s on 16 vCPUs (AMD EPYC).", "Our DFT code, r²SCAN DFPT Γ-point phonons, permittivity and Born charges with their ground state (28 atoms, 20 k-points, further k-points of its own for the field's response): 88 s on 16 vCPUs (AMD EPYC).", "pydefect, finite-size charge corrections, 20 runs: 2 to 4 s each on 4 vCPUs (AMD EPYC), summing to 61 s.", "Its runs, timed or not, include those on the perfect crystal, and any on an element, but not those behind its hull of competing phases."]}}